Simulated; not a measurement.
{"stack_from_the_bottom_up": "Cu(111) | 2 atomic planes of W(110) | Cu(111)", "subject": "The electrical resistance and the adhesion of a thin crystalline layer between two conductors, as at the floor of a via in a chip's wiring.", "series": ["Conductors on both sides of 2 atomic planes of W(110) (what changes is the conductor, and with it the match of the lattices)", "Films of W(110) between two crystals of Cu(111) (what changes is the film's thickness)"], "method": {"structure": "Plane-wave PAW r²SCAN in our DFT code, at 0 K, with a smooth cutoff centred on 450 eV and no spin–orbit coupling. The slab has 104 atoms and 50 Å², with vacuum beyond it and a dipole correction. Its crystals share one plane lattice, at which each bulk was relaxed along the normal. Each lead's outer planes keep that bulk's spacing, and the upper ones move as one block. The rest was relaxed with 16 k-points in the plane and 0.2 eV of Gaussian smearing, without spin.", "search": "The learned potentials PET-MAD-XS and PET-MAD proposed forms, in 495 relaxations and short anneals. Those varied each crystal's translation and twin, and the number of each lead's atoms at its face (by whole formula units), which come from or go to its bulk. 2 of 2 independent searches ended within 0.01 J/m² of PET-MAD's lowest. r²SCAN relaxed 4 forms, and the lowest that kept both leads' crystals whole is given, whose start PET-MAD had put 0.01 J/m² over its own. The faces, their terminations and orientation, and the repeat were chosen, and not searched. The interfaces were kept sharp, so mixing and reaction weren't tried.", "resistance": "Landauer transmission at zero bias between two semi-infinite perfect crystals, from plane-wave PAW DFT in our DFT code, in r²SCAN, PBEsol and LAK (the meta-GGA of Lebeda, Aschebrock and Kümmel), all on one structure. The junction's potential comes from a slab of 194 atoms, with about 15 Å or more of each crystal, k-points that span 38 Å or more, a Gaussian smearing of 0.1 eV and no search for lower electronic states. Each crystal's potential comes from a bulk run of its own. The plane waves fade out smoothly around 450 eV in r²SCAN, 360 eV in PBEsol and 570 eV in LAK. The conductance per area, G, is averaged over the electrons' energies at 300 K, with the atoms at rest, and is summed over 90 inequivalent k-points in r²SCAN, on a fixed mesh of 22×8. With G₁ and G₂ the perfect crystals' ballistic conductances, the specific resistance is 1/G − (1/G₁ + 1/G₂)/2, a formula that takes the arriving electrons' directions to be randomised. 1 fΩ m² is 10⁻¹⁵ Ω m².", "adhesion": "The work of adhesion parts two materials. A bare lead is left with a perfect, pure face, for which any atoms come from or go to its bulk, and a film stays on its other side. The stack has the same layers from both ends, so only its upper side was parted. Each half keeps the stack's plane lattice, and was shaken and relaxed by r²SCAN, with no search for reconstructions. The energies are single points with 36 k-points and 0.15 eV of smearing, extrapolated to none, each with a search for lower electronic states, which tries other magnetic orders in r²SCAN only. PBEsol and RPBE use r²SCAN's structures, scaled evenly to their own mean volume of the two leads."}, "checks_and_errors": {"resistance": "This method missed its lab check. On sharp joins of 27 pairs of elemental metals, the main method differed from the resistances measured in cold, mostly sputtered multilayers by a factor of 1.8 on average, with 16 too high, and several off by over threefold. A magnet counted by a quarter of the sum of its two spins' resistances. Without the 4 pairs that mix most in those samples the mean factor was 1.6. Where two pairs' measurements differ by over 75%, it ordered them rightly 83% of the time. Through a layer of h-BN it was many orders of magnitude under the one measurement, whose transferred sheet may not have been in clean contact. We found no usable measurement for a conducting liner, a residue or a compound's join. As a second code, SIESTA with TBtrans repeated 88 of our smaller junctions in PBEsol, on the same structures and by the same formula. Of those, 53 had a liner or residue, and 81 were drawn at random. It gave no result on 2 more. It hadn't finished 2 more. Our DFT code's whole resistance differed from SIESTA's by a median 1.9%, and by at most 17%.", "adhesion": "Works of adhesion missed our lab check, on 12 similar pairs, nearly all with Cu. Clean cells at 0 K differed from the measurements, most of which were made hot, by 99% of their size on average (10 too high).", "our_tests_of_these_stacks": "In 12 stacks, longer leads with refined k-points moved the resistance by under 4%, but by 9% through graphene. In eight, denser k-points moved the work by under 1%. Relaxing 4 Å more of each lead moved the work by up to 3%, and the resistance by up to 4% in six joins and by 5, 9 and 21% through three crystalline films. In 11 such stacks drawn at random, a search of twice the effort from another seed found a form over 0.01 J/m² lower once, by 0.08 J/m². The match matters more: Mo(001) | TiN(001) | Mo(001) had about three times the resistance and twice the adhesion with Mo[100] along TiN[110], atom for atom, as with their cube axes aligned, at 8:9 cells.", "limits": "The film has no vacancies or grain boundaries, and its atoms are at rest, so it lacks a real film's own resistivity, and its resistance needn't rise with its thickness. A real liner is often amorphous, off its formula or oxidised. A small repeat has no widely spaced misfit dislocations, and fixes the crystals' orientation and strain."}, "layers_in_r²SCAN": {"lower Cu": {"crystal": "fcc", "surface_cells": 9, "principal_strains_in_the_plane_percent": [0.8, -0.8], "strain_along_the_normal_percent": 0.0}, "W": {"crystal": "bcc", "surface_cells": 7, "principal_strains_in_the_plane_percent": [1.7, -1.5], "height_from_its_lowest_atom_to_its_highest_A": 2.24, "mean_and_largest_distance_of_an_atom_from_its_crystal's_site_A": [0.04, 0.06], "least_angle_between_its_closest_rows_and_those_of_the_crystal_below_deg": 7}, "upper Cu": {"crystal": "fcc", "surface_cells": 9, "principal_strains_in_the_plane_percent": [0.8, -0.8], "strain_along_the_normal_percent": 0.0, "least_angle_between_its_closest_rows_and_those_of_the_crystal_below_deg": 7, "orientation": "the lower lead's"}, "atoms_added_to_the_lower_and_the_upper_lead's_perfect_face": [0, 0]}, "resistance": {"by_method": {"r²SCAN": {"specific_resistance_fOhm_m2": 0.757, "conductance_per_fOhm_m2": 0.6044, "perfect_crystal's_ballistic_conductance_per_fOhm_m2": 1.11, "percent_of_channels_reflected": 45.8, "change_in_the_resistance_on_every_other_k_point_percent": 2.6}, "PBEsol": {"specific_resistance_fOhm_m2": 0.733, "conductance_per_fOhm_m2": 0.6131, "perfect_crystal's_ballistic_conductance_per_fOhm_m2": 1.11, "percent_of_channels_reflected": 44.9, "change_in_the_resistance_on_every_other_k_point_percent": 0.2}, "LAK": {"specific_resistance_fOhm_m2": 0.846, "conductance_per_fOhm_m2": 0.5735, "perfect_crystal's_ballistic_conductance_per_fOhm_m2": 1.11, "percent_of_channels_reflected": 48.5, "change_in_the_resistance_on_every_other_k_point_percent": 5.4}}, "range_across_methods_as_percent_of_their_mean": 14.6, "what_it_adds_to_a_via_of_10_by_10_nm_in_r²SCAN_ohm": 7.57}, "adhesion": {"W | upper Cu": {"work_of_adhesion_J_m2": {"r²SCAN": 3.74, "PBEsol": 3.97, "RPBE": 2.98}, "work_functions_of_the_parted_faces_in_r²SCAN_eV": {"lower half": 4.83, "upper half": 4.84}}}, "bonds_and_charges_in_r²SCAN": {"lower Cu | W": {"spacing_of_the_two_first_layers_A": 2.25, "their_ranges_of_heights_A": [0.11, 0.04], "pairs_of_the_two_materials": {"Cu-W": {"shortest_A": 2.62, "within_3.32_A": {"per_nm2": 48.2, "mean_A": 2.77}}}, "atoms_at_the_interface": {"lower Cu": {"Cu": {"atoms": 9, "mean_bader_charge_e": -0.11}}, "W": {"W": {"atoms": 7, "mean_bader_charge_e": 0.15}}}}, "W | upper Cu": {"spacing_of_the_two_first_layers_A": 2.25, "their_ranges_of_heights_A": [0.04, 0.11], "pairs_of_the_two_materials": {"W-Cu": {"shortest_A": 2.62, "within_3.32_A": {"per_nm2": 50.2, "mean_A": 2.79}}}, "atoms_at_the_interface": {"W": {"W": {"atoms": 7, "mean_bader_charge_e": 0.15}}, "upper Cu": {"Cu": {"atoms": 9, "mean_bader_charge_e": -0.11}}}}, "the leads' deeper relaxed planes": {"lower Cu": {"Cu": {"atoms": 18, "mean_bader_charge_e": 0.0}}, "upper Cu": {"Cu": {"atoms": 18, "mean_bader_charge_e": 0.0}}}, "net_bader_charge_e_per_nm2": {"lower Cu": -2.1, "W": 4.1, "upper Cu": -2.1}}, "structure": {"about": "The relaxed slab. Its first 18 atoms and its next 18 are perfect crystal, which the lower and the upper lead continue.", "cell_A": [[4.4134, 0.0, 0.0], [-2.2067, 11.2823, 0.0], [0.0, 0.0, 37.0]], "atoms_A": [["Cu", 1.394, 5.014, 8.565], ["Cu", 1.394, 7.522, 8.565], ["Cu", 1.394, 10.029, 8.565], ["Cu", 3.601, 1.254, 8.565], ["Cu", 3.601, 3.761, 8.565], ["Cu", -0.812, 6.268, 8.565], ["Cu", -0.812, 8.775, 8.565], ["Cu", 1.394, 0.0, 8.565], ["Cu", 1.394, 2.507, 8.565], ["Cu", 0.64, 6.268, 6.5], ["Cu", 0.64, 8.775, 6.5], ["Cu", 2.846, 0.0, 6.5], ["Cu", 2.846, 2.507, 6.5], ["Cu", 2.846, 5.014, 6.5], ["Cu", 2.846, 7.522, 6.5], ["Cu", -1.567, 10.029, 6.5], ["Cu", 0.64, 1.254, 6.5], ["Cu", 0.64, 3.761, 6.5], ["Cu", -0.779, 5.349, 27.688], ["Cu", -0.779, 7.856, 27.688], ["Cu", -0.779, 10.363, 27.688], ["Cu", 1.428, 1.588, 27.688], ["Cu", 1.428, 4.095, 27.688], ["Cu", 1.428, 6.602, 27.688], ["Cu", 1.428, 9.11, 27.688], ["Cu", 3.635, 0.334, 27.688], ["Cu", 3.635, 2.842, 27.688], ["Cu", -0.024, 4.095, 29.752], ["Cu", -0.024, 6.602, 29.752], ["Cu", -0.024, 9.11, 29.752], ["Cu", 2.183, 0.334, 29.752], ["Cu", 2.183, 2.842, 29.752], ["Cu", 2.183, 5.349, 29.752], ["Cu", 2.183, 7.856, 29.752], ["Cu", 2.183, 10.363, 29.752], ["Cu", -0.024, 1.588, 29.752], ["Cu", 3.713, 1.263, 14.737], ["Cu", -0.549, 3.783, 14.807], ["Cu", -0.806, 6.29, 14.725], ["Cu", -1.058, 8.791, 14.834], ["Cu", 1.332, 0.02, 14.745], ["Cu", 1.634, 2.512, 14.79], ["Cu", 1.566, 5.044, 14.753], ["Cu", 1.237, 7.534, 14.779], ["Cu", 1.188, 10.056, 14.813], ["Cu", 2.958, 2.531, 12.683], ["Cu", 2.941, 5.006, 12.675], ["Cu", 2.84, 7.527, 12.7], ["Cu", -1.588, 10.045, 12.71], ["Cu", 0.717, 1.287, 12.672], ["Cu", 0.757, 3.766, 12.69], ["Cu", 0.687, 6.261, 12.68], ["Cu", 0.608, 8.788, 12.716], ["Cu", 2.87, 0.027, 12.69], ["Cu", 2.157, 3.767, 10.614], ["Cu", 2.147, 6.273, 10.622], ["Cu", 2.126, 8.785, 10.637], ["Cu", 4.345, 0.011, 10.627], ["Cu", -0.051, 2.52, 10.613], ["Cu", -0.05, 5.018, 10.614], ["Cu", -0.072, 7.53, 10.633], ["Cu", -0.079, 10.038, 10.636], ["Cu", 2.15, 1.267, 10.616], ["W", -1.856, 10.334, 17.032], ["W", 0.351, 8.722, 17.044], ["W", 2.53, 7.111, 17.021], ["W", 0.282, 5.5, 17.004], ["W", 2.468, 3.888, 17.019], ["W", 0.276, 2.276, 17.022], ["W", 2.523, 0.663, 17.015], ["W", 0.336, 0.622, 19.232], ["W", 0.355, 10.293, 19.232], ["W", 2.547, 8.68, 19.248], ["W", 0.301, 7.068, 19.237], ["W", 2.475, 5.458, 19.21], ["W", 0.264, 3.846, 19.217], ["W", 2.501, 2.234, 19.236], ["Cu", 1.236, 9.077, 21.489], ["Cu", 3.411, 0.328, 21.471], ["Cu", 3.726, 2.818, 21.498], ["Cu", -0.538, 5.332, 21.423], ["Cu", -0.813, 7.829, 21.529], ["Cu", -1.046, 10.342, 21.442], ["Cu", 1.344, 1.576, 21.52], ["Cu", 1.651, 4.067, 21.431], ["Cu", 1.564, 6.585, 21.486], ["Cu", 2.127, 7.863, 23.575], ["Cu", 2.065, 10.353, 23.56], ["Cu", -0.093, 1.553, 23.579], ["Cu", 0.001, 4.079, 23.54], ["Cu", -0.024, 6.597, 23.556], ["Cu", -0.124, 9.115, 23.575], ["Cu", 2.076, 0.307, 23.572], ["Cu", 2.168, 2.815, 23.559], ["Cu", 2.213, 5.335, 23.539], ["Cu", 2.892, 6.594, 25.621], ["Cu", -1.541, 9.106, 25.638], ["Cu", 0.667, 0.32, 25.64], ["Cu", 0.686, 2.83, 25.623], ["Cu", 0.695, 5.339, 25.616], ["Cu", 0.673, 7.851, 25.632], ["Cu", 0.665, 10.355, 25.638], ["Cu", 2.88, 1.574, 25.636], ["Cu", 2.902, 4.085, 25.616]]}, "run_times": ["r²SCAN relaxation of a bulk crystal, in our DFT code, 2 runs (1 atoms): 5 s each on 8 vCPUs (AMD EPYC).", "r²SCAN relaxation of the bulk crystals on their common plane lattice, in our DFT code (1 atoms): 73 s on 16 vCPUs (Intel Xeon).", "search for the stack's forms with the learned potentials PET-MAD-XS and PET-MAD, 2 runs (102 atoms): 789 to 808 s each on 16 vCPUs (AMD EPYC).", "r²SCAN relaxation of the stack, in our DFT code, 4 runs (102 to 104 atoms): 413 to 684 s each on 16 vCPUs (AMD EPYC, AMD EPYC 9R45, Intel Xeon, Intel Xeon 6975P-C).", "r²SCAN single point of a strained bulk crystal, in our DFT code (1 atoms): 26 s on 16 vCPUs (AMD EPYC).", "r²SCAN single point, in our DFT code, 3 runs (45 to 104 atoms): 1,318 to 3,046 s each on 16 vCPUs (Intel Xeon, Intel Xeon 6975P-C).", "r²SCAN relaxation of one of the parted halves, in our DFT code, 2 runs (45 to 59 atoms): 97 to 354 s each on 16 vCPUs (AMD EPYC, AMD EPYC 9755).", "PBEsol relaxation of a bulk crystal, in our DFT code (1 atoms): 5 s on 8 vCPUs (AMD EPYC).", "PBEsol single point, in our DFT code, 3 runs (45 to 104 atoms): 455 to 1,379 s each on 16 vCPUs (Intel Xeon, Intel Xeon 6975P-C).", "RPBE relaxation of a bulk crystal, in our DFT code (1 atoms): 5 s on 8 vCPUs (AMD EPYC).", "RPBE single point, in our DFT code, 2 runs (45 to 59 atoms): 968 to 1,890 s each on 16 vCPUs (Intel Xeon).", "RPBE single point, in our DFT code, in which at least one calculation stopped for want of memory: 354 s on 16 vCPUs (AMD EPYC).", "RPBE single point, in our DFT code (104 atoms): 37 s on one H100.", "r²SCAN transmission in our DFT code (194 atoms): 81 s on one H100.", "PBEsol transmission in our DFT code (194 atoms): 67 s on one H100.", "LAK transmission in our DFT code (194 atoms): 125 s on one H100."]}